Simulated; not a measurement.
{"formula": "Sc2MgIr5B2", "space_group": "P4/mbm", "property": "orbital make-up of the electronic states", "method": {"name": "r²SCAN, with Löwdin's projections of the states", "program": "our DFT code", "known_error": "In our tests on 61 crystals, our DFT code and VASP agreed within 0.05 eV on a centre and 1 point on a share nine times in ten, but another choice of orbitals often changes a share by 10 to 60% of itself, and typically moves a centre by 0.1 eV, or by 0.3 for an early metal's d and 0.7 for a metal's p."}, "notes": ["Our DFT code projects the states on free atoms' orbitals, made orthogonal by Löwdin's method, and our own script averages over energy, so counts and shares are approximate.", "A shell's centre is the mean energy of the middle 80% of its filled states, over all its element's atoms, and its marks are the means around their 10% and 90% points. Its count includes its share of the bonds, so a formally empty shell has one too.", "Energies are from the Fermi level, and states are counted down to −12 eV, or −17 for Sc 3d and B 2p. A shell may have gaps between its marks, so its centre is a mean and needn't be a level. Weight in a distant band can pull a mark far out, and the centre too.", "Densities of states are of both spins, and are converged to about 5%, except beside narrow peaks and in dips. Those at the Fermi level are averaged over about 0.1 eV, so beside a steep edge they take in its tail.", "The rest of the states lies in shells that aren't named, such as most elements' outer s, or in no orbital, as between the atoms. Most metals' empty p shells aren't projected on, so their neighbours' counts and shares take in part of that weight.", "The d shell of Sc is wide enough to take in part of the neighbours' states, so its weight in the filled states and at the Fermi level can be too high.", "These states are calculated without spin–orbit coupling, which would split Ir 5d."], "structure": {"cell": {"a": 9.483, "c": 3.012}, "sites": [["Sc", "4g", 0.1778, 0.6778, 0], ["Mg", "2a", 0, 0, 0], ["Ir", "2c", 0, 0.5, 0.5], ["Ir", "8j", 0.0694, 0.2202, 0.5], ["B", "4g", 0.3748, 0.8748, 0]], "relaxed_in": "r²SCAN", "starting_structure": "a calculated one from the Alexandria database"}, "values": {"filled_shells": {"Sc 3d": {"electrons_per_atom": 1.8, "centre_eV": -2.75, "lower_mark_eV": -6.0, "upper_mark_eV": -0.5}, "Ir 5d": {"electrons_per_atom": 8.0, "centre_eV": -3.24, "lower_mark_eV": -6.0, "upper_mark_eV": -1.2}, "B 2p": {"electrons_per_atom": 2.6, "centre_eV": -5.17, "lower_mark_eV": -7.5, "upper_mark_eV": -1.5}}, "states_at_the_fermi_level_per_eV_per_atom": 0.31, "mean_states_per_eV_per_atom_in_ranges_from_the_fermi_level": {"−1.5 to 0 eV": 0.58, "−0.3 to 0 eV": 0.32, "0 to 0.3 eV": 0.22, "0 to 1.5 eV": 0.25}, "shares_at_the_fermi_level_percent": {"Ir 5d": 39, "Sc 3d": 29, "B 2p": 9, "the rest": 24}, "states_at_the_fermi_level_per_eV_per_atom_of_its_element": {"Sc 3d": 0.45, "Ir 5d": 0.24, "B 2p": 0.13}}, "ground_state": {"method": "r²SCAN", "program": "our DFT code", "energy_above_hull_meV_per_atom": 0, "magnetic_order": "none"}, "notes_on_the_results": {"notes": ["Within 1.5 eV of the Fermi level the density of states, per eV and atom and averaged over about 0.1 eV, is highest (1.18) at the lower end of that range. Within 1.5 eV of the Fermi level it is lowest (0.083) at +0.65 eV."]}, "run_times": {"this_property": ["Our DFT code, r²SCAN single point with density of states (20 atoms, 192 k-points, 1,078-point k-mesh for the density of states): 56 s on 16 vCPUs (Intel Xeon)."]}}